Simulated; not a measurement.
{"formula": "Y6SbAs2S3", "space_group": "C2/m", "property": "orbital make-up of the electronic states", "method": {"name": "r²SCAN, with Löwdin's projections of the states", "program": "our DFT code", "known_error": "In our tests on 61 crystals, our DFT code and VASP agreed within 0.05 eV on a centre and 1 point on a share nine times in ten, but another choice of orbitals often changes a share by 10 to 60% of itself, and typically moves a centre by 0.1 eV, or by 0.3 for an early metal's d and 0.7 for a metal's p."}, "notes": ["Our DFT code projects the states on free atoms' orbitals, made orthogonal by Löwdin's method, and our own script averages over energy, so counts and shares are approximate.", "A shell's centre is the mean energy of the middle 80% of its filled states, over all its element's atoms, and its marks are the means around their 10% and 90% points. Its count includes its share of the bonds, so a formally empty shell has one too.", "Energies are from the Fermi level, and states are counted down to −17 eV. A shell may have gaps between its marks, so its centre is a mean and needn't be a level. Weight in a distant band can pull a mark far out, and the centre too.", "Densities of states are of both spins, and are converged to about 5%, except beside narrow peaks and in dips. Those at the Fermi level are averaged over about 0.1 eV, so beside a steep edge they take in its tail.", "The rest of the states lies in shells that aren't named, such as most elements' outer s, or in no orbital, as between the atoms. Most metals' empty p shells aren't projected on, so their neighbours' counts and shares take in part of that weight.", "The d shell of Y is wide enough to take in part of the neighbours' states, so its weight in the filled states and at the Fermi level can be too high.", "These states are calculated without spin–orbit coupling, which would split Sb 5p."], "values": {"filled_shells": {"Y 4d": {"electrons_per_atom": 2.1, "centre_eV": null, "lower_mark_eV": null, "upper_mark_eV": -0.5}, "Sb 5s": {"electrons_per_atom": 1.4, "centre_eV": -9.95, "lower_mark_eV": -10.2, "upper_mark_eV": -8.9}, "Sb 5p": {"electrons_per_atom": 3.9, "centre_eV": -2.91, "lower_mark_eV": -4.5, "upper_mark_eV": -1.9}, "As 4s": {"electrons_per_atom": 1.5, "centre_eV": -11.41, "lower_mark_eV": -11.7, "upper_mark_eV": -11.0}, "As 4p": {"electrons_per_atom": 3.9, "centre_eV": -3.29, "lower_mark_eV": -4.5, "upper_mark_eV": -2.4}, "S 3p": {"electrons_per_atom": 4.7, "centre_eV": -5.3, "lower_mark_eV": -6.1, "upper_mark_eV": -4.0}}, "states_at_the_fermi_level_per_eV_per_atom": 0.33, "mean_states_per_eV_per_atom_in_ranges_from_the_fermi_level": {"−1.5 to 0 eV": 0.17, "−0.3 to 0 eV": 0.29, "0 to 0.3 eV": 0.33, "0 to 1.5 eV": 0.52}, "shares_at_the_fermi_level_percent": {"Y 4d": 81, "S 3p": 5, "As 4p": 4, "Sb 5p": 3, "the rest": 7}, "states_at_the_fermi_level_per_eV_per_atom_of_its_element": {"Y 4d": 0.53, "Sb 5s": 0.004, "Sb 5p": 0.13, "As 4s": 0.003, "As 4p": 0.079, "S 3p": 0.062}}, "structure": {"cell": {"a": 17.694, "b": 4.07, "c": 8.128, "beta": 102.88}, "sites": [["Y", "4i", 0.1673, 0, 0.5826], ["Y", "4i", 0.1727, 0, 0.0891], ["Y", "4i", 0.4994, 0, 0.732], ["Sb", "2a", 0, 0, 0], ["As", "4i", 0.3327, 0, 0.6658], ["S", "2c", 0, 0, 0.5], ["S", "4i", 0.3344, 0, 0.1674]], "relaxed_in": "r²SCAN", "starting_structure": "a calculated one from the Alexandria database"}, "ground_state": {"method": "r²SCAN", "program": "our DFT code", "energy_above_hull_meV_per_atom": 31, "magnetic_order": "none"}, "notes_on_the_results": {"notes": ["Part of Y 4d lies far down, among the s bands, which pull its lower mark down to −10.0 eV, and can pull its centre too, which comes out at −3.74 eV, so neither is given as a value.", "Within 1.5 eV of the Fermi level the density of states, per eV and atom and averaged over about 0.1 eV, is highest (0.74) at +1.45 eV. Within 1.5 eV of the Fermi level it is lowest (0.063) at −1.40 eV."]}, "run_times": {"this_property": ["Our DFT code, r²SCAN single point with density of states (12 atoms, 405 k-points, 2,601-point k-mesh for the density of states): 91 s on 16 vCPUs (AMD EPYC)."]}}